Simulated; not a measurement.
{"formula": "CmTlPo2", "space_group": "R-3m", "property": "electric field gradients and quadrupole couplings", "method": {"name": "r²SCAN+rVV10", "program": "dft", "known_error": "In our tests on 74 crystals, none a known magnet or with a U, 83 quadrupole couplings lay typically 10% from the measured ones, but small ones can be far off, and in four salts with nearly degenerate d orbitals Fe's Mössbauer splittings were mostly 1.6 to 3 times too large."}, "notes": ["The gradients are for atoms at rest. Vzz is the tensor's principal value of largest size.", "Spin–orbit coupling is left out, which can move the gradients at and beside Cm, Tl and Po. In our tests it moved some heavy elements' by next to nothing, and Bi's in Bi₂Se₃ by over half.", "We haven't compared a gradient at Tl and Po with measurement, so the known error doesn't cover it.", "The gradients are those of the magnetic state, whose order, uneven filling of the orbitals or slight distortion can give a site a gradient or an asymmetry that the structure's symmetry forbids. Where it makes a site's atoms differ, the largest is given.", "The remaining notes are on the crystal's structure and ground state.", "Nearly all the compounds of Cm and Po from which the hull is built are copies of like elements' compounds, so a missing competing phase is likelier than usual.", "The ground state's two gaps alone don't show whether spin–orbit coupling has inverted the bands.", "Without spin–orbit coupling, the gap in r²SCAN+rVV10 of a compound of Pb, Bi or Po can be far wider than the real one, as it is in PbTe and Bi₂Te₃.", "With spin–orbit coupling a gap in r²SCAN+rVV10 is usually too narrow, unless the bands are inverted, so it needn't be nearer the real one than the gap without.", "r²SCAN+rVV10 can choose the wrong magnetic order, or give one to a crystal that really has none."], "caution": "Some of these results are doubtful; see the notes after them.", "structure": {"cell": {"a": 4.575, "c": 24.656}, "sites": [["Cm", "3a", 0, 0, 0], ["Tl", "3b", 0, 0, 0.5], ["Po", "6c", 0, 0, 0.2587]], "relaxed_in": "r²SCAN+rVV10", "starting_structure": "a guess, made by putting other elements into another crystal's structure, with its cell estimated from like compounds, by learned potentials and a fit to DFT's volumes"}, "values": {"sites": {"Cm": {"Vzz_1e21_V_per_m2": null}, "Tl": {"Vzz_1e21_V_per_m2": -2.47, "asymmetry": 0.0}, "Po": {"Vzz_1e21_V_per_m2": 8.72, "asymmetry": 0.01, "Vzz_axis": "along c"}}}, "ground_state": {"method": "r²SCAN+rVV10", "program": "dft", "energy_above_hull_meV_per_atom": 0, "magnetic_order": "antiferromagnetic"}, "notes_on_the_results": {"notes": ["In 10²¹ V/m², Vzz comes out as −0.78 (asymmetry 1.00) at Cm. That isn't given as a value, since the f shell may be partly filled, and this calculation can't be relied on for which of its orbitals are filled.", "By Löwdin's projections, Po's p orbital along the axis of Vzz holds 1.45 electrons, and the two across it 1.49 each on average. These counts move charge from anions to cations, so they compare only between sites with like neighbours, and to about 0.03 electron. In our tests an imbalance of under 0.2 electron followed the gradient poorly.", "Where the asymmetry is near 1, Vzz's sign and axis say little."]}, "run_times": {"this_property": ["r²SCAN+rVV10 single point with electric field gradients (8 atoms, 128 k-points, spin-polarised): 23 s on 16 vCPUs (Intel Xeon).", "r²SCAN+rVV10 single point (8 atoms, 128 k-points, spin-polarised): 40 s on 16 vCPUs (Intel Xeon).", "Together these used 17 vCPU-minutes."]}}